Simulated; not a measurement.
{"formula": "BiSb3Te3S3", "space_group": "Cm", "property": "second-order optical susceptibility", "method": {"name": "r²SCAN perturbation theory to third order, for the electrons at low frequency with the ions held, on the structure from r²SCAN+rVV10", "program": "The DFT code, with our own scripts for the figures over directions", "known_error": "The error of these figures isn't known, since our tests against measurement counted no such run."}, "notes": ["The response has local fields but no excitons, and keeps r²SCAN's own gap, which is about 0.4 eV on its k-mesh, though a mesh can miss the band edges.", "If spin–orbit coupling, which this response leaves out, makes the real gap narrower than r²SCAN's is without it, the electrons' response is probably larger, and if it closes or inverts the gap these values don't hold.", "Where a cation has a lone pair, as Pb, Bi and Sn can, r²SCAN can greatly overstate the polar distortion, as it did in PbTiO₃ and Sn₂P₂S₆.", "The remaining notes are on the crystal's structure and ground state.", "The ground state's two gaps alone don't show whether spin–orbit coupling has inverted the bands.", "Without spin–orbit coupling, the gap in r²SCAN+rVV10 of a compound of Pb, Bi or Po can be far wider than the real one, as it is in PbTe and Bi₂Te₃.", "With spin–orbit coupling a gap in r²SCAN+rVV10 is usually too narrow, unless the bands are inverted, so it needn't be nearer the real one than the gap without."], "caution": "Some of these results are doubtful; see the notes after them.", "structure": {"cell": {"a": 20.288, "b": 4.116, "c": 7.189, "beta": 97.54}, "sites": [["Bi", "2a", 0, 0, 0], ["Sb", "2a", 0.1739, 0, 0.3884], ["Sb", "2a", 0.4909, 0, 0.5049], ["Sb", "2a", 0.6637, 0, 0.9106], ["Te", "2a", 0.4063, 0, 0.7968], ["Te", "2a", 0.757, 0, 0.5866], ["Te", "2a", 0.9064, 0, 0.3058], ["S", "2a", 0.0842, 0, 0.715], ["S", "2a", 0.2341, 0, 0.0977], ["S", "2a", 0.5848, 0, 0.1845]], "relaxed_in": "r²SCAN+rVV10", "starting_structure": "a calculated one, made by putting other elements into a structure from the Materials Project or the Crystallography Open Database and relaxing it with the learned potential PET-OMat"}, "values": {"powder_d_pm_per_V": null, "largest_d_with_pump_and_harmonic_polarised_alike_pm_per_V": null}, "ground_state": {"method": "r²SCAN+rVV10", "program": "dft", "energy_above_hull_meV_per_atom": 31, "magnetic_order": "none"}, "notes_on_the_results": {"notes": ["This run failed a check, so its figures are only in these notes, as calculated, and aren't given as values. In r²SCAN+rVV10 the least direct gap is only 0.33 eV, under our limit of 0.7 eV, below which a response of third order depends strongly on the gap, and may not be converged.", "d = χ⁽²⁾/2 in pm/V, with x along a, y along b and z normal to both: d₃₃ = −90.1, d₃₂ = −72.9, d₁₃ = +38.0, d₁₁ = −12.0, d₃₁ = +5.46, d₁₂ = +3.92, and symmetry gives the rest.", "Kurtz and Perry's root mean square over orientations, as for a powder, is 70.7 pm/V. With the pump and its harmonic polarised alike, d reaches 117 pm/V, at θ = 38° from z and φ = 109° from x.", "The electrons' refractive index at low frequency is 3.572 for light polarised at θ = 85° from z and φ = 0° from x; 4.529 at θ = 5° from z and φ = 180° from x; 4.710 along b (x lies along a, and z is normal to a and b). Miller's ratio, the powder's d over the cube of the mean susceptibility of 17.5, is 0.013 pm/V. The run bounds its own numerical error at 0.39 pm/V in an entry of d.", "A vibration at Γ is imaginary, at 48i cm⁻¹, so in r²SCAN+rVV10 the crystal would distort, unless zero-point motion or heat holds it. The values are for the structure as it stands.", "The remaining notes are on the crystal's structure and ground state.", "The crystal's relaxation moved far from the starting structure."]}, "run_times": {"this_property": ["r²SCAN DFPT Raman tensors and χ⁽²⁾ with their ground state (10 atoms, 36 k-points, 288-point k-mesh for the density and further k-points of its own for the field's response): 45 min on 16 vCPUs (AMD EPYC)."]}}